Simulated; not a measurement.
{"film": "amorphous In–Zn oxide (In:Zn = 1:3)", "defect": "one H in an oxygen vacancy", "method": "Plane-wave PAW DFT in VASP 6.6.1, with the potentials In_d, Ga_d_GW, Zn, O and H, at 450 eV, in a periodic amorphous cell of about 72 metal atoms, made self-consistent at the one k-point (¼, ¼, ¼). Each run begins with a rough one in PBEsol, which in a charged cell gives a BRMIX warning, as it starts from neutral atoms. Every run is a single point at a structure that r²SCAN relaxed in our DFT code, in a cell that a learned potential had quenched. A defect's structure is a minimum from a search about one site. It needn't be the lowest there, nor its charge the stable one. The cell has one defect for about 100 O, and a uniform background cancels any charge. Its O are matched to the perfect film's by the least movement, which also names any vacant site, and a distance from the defect is from the nearest of that site and its H. r²SCAN and LAK are meta-GGAs, and HSE06 is a screened hybrid. A shift is a core electron's binding energy, as XPS sees it, less its element's mean in the perfect cell. An initial-state shift has no hole, and is that of the depth of r²SCAN's 1s level, for the metals too. A shift with the hole comes from the cost in total energy of taking an electron from one atom's O 1s, In 3d, Ga 2p or Zn 2p shell and out of the cell, while the valence electrons relax, without spin, and the atoms and the other core electrons are held. That cost less the 1s level's depth is set against its mean over eight O, or two atoms of that metal, drawn at random from the perfect cell, and the difference is added to the initial-state shift. A defect's cell is aligned with the perfect one on the levels of the half of the atoms that lie furthest from the defect. The atoms described are any hydroxyl's O, the nearest metal to any H on metal and, where electrons are trapped, the nearby metal or pair of metals whose spheres gain most s electrons in r²SCAN. Beside an H, those must also match the metals that hold the electrons in our DFT code. If that leaves no O or no metal, the most changed one is added, which is that within 4 Å whose 1s level the defect moves most, up or down. In, Ga and Zn count as bonded to O within 2.65, 2.35 and 2.5 Å, and to H within 2.45, 2.2 and 2.25, and H to O within 1.3.", "film's_making": "The film is modelled by 7 cubic, periodic and stoichiometric cells of 153 atoms, with no surface and no hydrogen of their own. A learned potential cooled each from a melt, at 30 K/ps from 1,900 to 700 K, at no pressure. Most compositions were cooled more slowly, but those like this one then tend to crystallise. 3 more of this film's cells were dropped for beginning to crystallise. r²SCAN relaxed the cells to zero pressure, though a cube keeps a shear stress of about 1 GPa, and aged them: it put a vacancy (neutral, and +2) or a proton at each O, or a hydride beside each metal atom, relaxed, undid that and relaxed again, and kept any form that was over 0.04 eV lower with no O–O or metal–metal bond. A wider search can still find lower ones. A sputtered or ALD film isn't made so, and its structure may differ.", "known_errors": "An initial-state shift can have the wrong sign beside a defect: in our first 450 or so defects, r²SCAN's hole added 0.4 to 1.0 eV at a hydroxyl, and took 0.3 to 1.0 eV from a metal with trapped electrons, 0.2 ± 0.1 from a hydride's metal and 0.1 ± 0.2 from an O beside a vacancy. Beside a charged defect that was alone, with no free carriers, the shifts would be roughly 0.2 eV higher for each positive charge and lower for each negative one, which can be 100% of them, and that isn't added. The few drawn atoms leave the zero of the shifts with a hole unsure by about 0.04 eV, or 8% of a shift of 0.5 eV. In five defects' cells, a cutoff of 600 eV or four k-points moved r²SCAN's shifts by at most 0.01 eV, or 2% of their mean size. Between gases, such shifts were within about 5% of those of PySCF with all electrons, though each metal had only two or three gases. No larger cell was tried, and no second code has repeated a film.", "lab_check": "Against hydroxyls' measured O 1s shifts in eight crystalline hydroxides and oxyhydroxides, r²SCAN's were 14% (0.16 eV) off on average, mostly too small, which passes our bar of 25%. LAK's and HSE06's were 12% off. In amorphous InGaZnO₄, ZnGa₂O₄ and ZnAl₂O₄, seven separations of O 1s from a metal's line, less the same in that metal's own oxide, were 92% (0.23 eV) off in r²SCAN, which misses that bar, though the sources themselves scatter by 0.1 to 0.3 eV. The shifts of metal–metal bonds in GaSe and InSe had the right sign and were 33% too small, but are too few for a test. No shift at a vacancy or a hydride was checked.", "series": "XPS shifts: single H atoms in oxygen vacancies in amorphous In–Zn oxide (In:Zn = 1:3)", "cell": {"name": "cell 2, site 113", "atoms_with_no_defect": "In18 Zn54 O81", "side_Å": 12.27, "film's_density_g/cm³": 6.03}, "charge": "−1", "hydrogen_is": "H on metal", "metals_about_the_vacant_site_in_the_perfect_film": "In2Zn2", "atoms_within_4_Å_of_the_defect_or_described_below,_by_their_numbers_in_this_cell,_xyz_in_Å": "the vacant site: -0.45 0.78 -0.70; H 152: 0.00 0.00 0.00; O 105: -1.62 1.81 -0.91; Zn 47: 0.20 -0.71 -1.46; In 11: -1.31 0.79 1.12; In 12: 0.62 2.78 -0.55; Zn 29: -2.18 0.63 -2.34; Zn 27: 2.33 -0.56 0.38; O 100: -0.26 0.12 -3.19; O 73: 2.15 1.44 0.53; O 81: 1.39 -2.06 1.01; O 123: -0.42 -2.51 -1.04; O 85: 0.21 0.60 2.70; O 151: -0.53 2.82 1.20; O 118: 2.16 -0.30 -1.78; O 124: -2.68 -0.89 0.63; Zn 70: -1.72 -2.53 0.54; O 122: 2.09 2.55 -2.14; Zn 51: -2.30 3.64 -1.14; O 72: -0.46 4.04 -1.91; O 96: -2.60 -1.22 -2.70; In 2: 1.73 1.06 -3.62; Zn 35: 3.28 1.37 -1.05; Zn 23: 2.17 0.90 2.96; Zn 49: -4.15 -0.18 -0.57; In 7: 1.32 -3.62 -0.39; O 77: -2.90 1.02 2.50; Zn 22: -4.59 1.93 -1.64", "about_this_form": ["A wider search in r²SCAN has since found a lower form at this site and charge.", "In r²SCAN this form's highest filled level lies over the conduction edge or within 0.3 eV of it, so in a larger cell the band may take its electrons.", "Its H is bonded as at charge +1, and metals nearby trap the two further electrons. Except in Ga-rich films with no In, such forms nearly always lie over their site's form at +1 in HSE06, even with the Fermi level at the conduction edge."], "atoms": [{"line": "O 1s of atom 105", "is": "the most changed O within 4 Å", "neighbours_(and_how_many_O_each_metal_has)": "Zn at 1.94 Å (4 O), Zn at 1.97 Å (4 O), In at 2.29 Å (5 O), In at 2.47 Å (6 O)", "from_the_defect_Å": 1.57, "in_the_perfect_film": "Zn at 1.94 Å (4 O), Zn at 2.02 Å (5 O), Zn at 2.03 Å (4 O), Zn at 2.07 Å (4 O)", "moved_from_there_Å": 1.49, "initial-state_shift_in_r²SCAN_eV": -0.33, "of_which_the_change_from_the_perfect_film_eV": -0.72, "shift_with_the_hole_eV": {"r²SCAN": -0.69, "LAK": -0.73, "HSE06": -0.76}}, {"line": "Zn 2p of atom 47", "is": "the nearest metal to an H on metal", "neighbours": "O at 1.95, 1.97 and 2.03 Å; H at 1.64 Å; nearest metal Zn at 2.82 Å", "from_the_defect_Å": 1.64, "in_the_perfect_film": "O at 1.93, 1.94, 1.99 and 2.05 Å; nearest metal Zn at 2.70 Å", "moved_from_there_Å": 0.16, "initial-state_shift_in_r²SCAN_eV": 0.64, "of_which_the_change_from_the_perfect_film_eV": 0.55, "shift_with_the_hole_eV": {"r²SCAN": 0.36, "LAK": 0.34, "HSE06": 0.32}}, {"line": "Zn 2p of atom 22", "is": "a metal with a share of the trapped electrons", "neighbours": "O at 1.94 and 2.10 Å; nearest metal Zn at 2.40 Å", "from_the_defect_Å": 4.4, "in_the_perfect_film": "O at 1.90, 1.94, 2.01 and 2.10 Å; nearest metal Zn at 2.62 Å", "moved_from_there_Å": 1.03, "s_electrons_gained_in_r²SCAN": 0.14, "initial-state_shift_in_r²SCAN_eV": 0.96, "of_which_the_change_from_the_perfect_film_eV": 0.53, "shift_with_the_hole_eV": {"r²SCAN": 0.23, "LAK": 0.2, "HSE06": 0.11}}, {"line": "Zn 2p of atom 49", "is": "a metal with a share of the trapped electrons", "neighbours": "O at 1.94, 2.03 and 2.13 Å; nearest metal Zn at 2.40 Å", "from_the_defect_Å": 3.83, "in_the_perfect_film": "O at 1.92, 2.04, 2.07 and 2.07 Å; nearest metal Zn at 2.89 Å", "moved_from_there_Å": 0.09, "s_electrons_gained_in_r²SCAN": 0.1, "initial-state_shift_in_r²SCAN_eV": 0.34, "of_which_the_change_from_the_perfect_film_eV": 0.31, "shift_with_the_hole_eV": {"r²SCAN": -0.31, "LAK": -0.37, "HSE06": -0.44}}], "other_atoms_within_4_Å": {"columns": "the atom (and its neighbours), its distance from the defect in Å, its initial-state shift in r²SCAN, and the change in that from the perfect film, in eV", "rows": ["In 11 (5 O and 1 H, was 5 O) 1.89 -0.04 0.00", "In 12 (6 O) 2.28 0.13 0.19", "Zn 29 (4 O, was 5 O) 2.39 0.19 0.48", "Zn 27 (4 O) 2.43 0.31 0.07", "O 100 (InZn4) 2.58 0.00 0.15", "O 73 (InZn4) 2.64 -0.16 -0.03", "O 81 (InZn2) 2.68 -0.30 -0.16", "O 123 (In2Zn2) 2.75 0.06 -0.08", "O 85 (InZn3) 2.77 -0.35 -0.33", "O 151 (In2Zn2, was In2Zn3) 2.79 -0.21 -0.50", "O 118 (InZn4) 2.82 0.07 -0.02", "O 124 (In2Zn2) 2.89 -0.03 -0.12", "Zn 70 (4 O) 3.10 0.04 -0.01", "O 122 (In3Zn) 3.41 0.23 0.06", "Zn 51 (4 O) 3.44 0.25 -0.44", "O 72 (In2Zn2) 3.48 -0.08 -0.46", "O 96 (In2Zn) 3.55 -0.61 0.13", "In 2 (6 O) 3.65 0.40 0.06", "Zn 35 (4 O) 3.71 0.34 0.08", "Zn 23 (5 O) 3.78 0.09 0.16", "In 7 (5 O) 3.87 -0.19 -0.05", "O 77 (In3Zn) 3.97 -0.38 -0.01"]}, "initial-state_shifts_in_r²SCAN_of_the_cell's_80_O": {"mean_change_from_the_perfect_film_of_the_13_within_4_Å_eV": -0.16, "greatest_eV": {"here": 0.65, "at_the_same_sites_in_the_perfect_film": 0.61}, "number_over_+0.8_eV": {"here": 0, "at_the_same_sites_in_the_perfect_film": 0}}, "rough_addition_to_the_shifts_beside_the_defect_if_it_were_alone,_with_no_background_or_free_carriers,_as_a_point_charge_in_the_film's_calculated_static_permittivity_eV": -0.21, "mean_seconds_for_one_hole_on_16_vCPUs,_with_the_last_two_starting_from_r²SCAN's_orbitals": {"the start in PBEsol": 212, "r²SCAN": 327, "LAK": 518, "HSE06": 1918}, "run_times": ["r²SCAN ground state, with core levels and field gradients, in VASP, 2 runs (153 atoms): 330 to 596 s each on 16 vCPUs (Intel Xeon).", "single points with a core hole in r²SCAN, then LAK, then HSE06, in VASP, 4 runs (153 atoms): 1,922 to 4,357 s each on 16 vCPUs (AMD EPYC).", "LAK ground state, with core levels and field gradients, in VASP (153 atoms): 566 s on 16 vCPUs (AMD EPYC).", "HSE06 ground state, with core levels and field gradients, in VASP (153 atoms): 2,509 s on 16 vCPUs (Intel Xeon)."]}